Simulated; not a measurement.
{"formula": "Sr2Sn3O8", "space_group": "C2/m", "property": "Seebeck coefficient against doping and temperature", "of": {"carriers": "electrons"}, "method": {"name": "Boltzmann equation at a constant relaxation time, on r²SCAN's bands with spin–orbit coupling", "program": "The DFT code and BoltzTraP2 26.3.1", "known_error": "In our only tests with gaps over 1 eV in r²SCAN, on three oxides and TiCoSb, whose gaps reach 2.2 eV, it fell short of all 14 measured coefficients, typically by a third."}, "notes": ["BoltzTraP2 interpolated the bands from 241 k-points that symmetry leaves distinct, and misses further points near the edges by about 1 meV.", "Each mass is that of one parabolic band with as many electrons and the same conductivity or Seebeck coefficient.", "The values without an axis are for grains of all orientations side by side. In so low a symmetry the axes are the conductivity's principal ones, which are found anew at each doping and temperature.", "While one sign of carrier conducts, the coefficient depends on how the relaxation time changes with energy, and not on its length. The second set of values has scattering in proportion to the density of states, which in doped crystals missed measurements by more, nearly always falling short, and sometimes had the wrong sign.", "The highest power factor is sought among the dopings of 10¹⁷ to 10²¹ per cm³ that give the coefficient the carriers' own sign, and leave the Fermi level within 0.5 eV of the gap.", "Doping only moves the Fermi level in the static crystal's bands, which is crude at 10²¹ per cm³. Phonon drag and polarons are left out, and whether the crystal can be so doped or so heated isn't calculated.", "The remaining notes are on the crystal's structure and ground state.", "The gap in r²SCAN is typically 20 to 30% too narrow, by our tests."], "caution": "Some of these results are doubtful; see the notes after them.", "values": {"net_doping_per_cm3": [1e+18, 1e+19, 1e+20, 1e+21], "seebeck_coefficient_microvolt_per_K": {"300 K": [-366, -179, -52, null], "600 K": [-456, -262, -99, null], "900 K": [-510, -314, -137, null]}, "seebeck_coefficient_with_scattering_by_density_of_states_microvolt_per_K": {"300 K": [-317, -138, -31, null], "600 K": [-407, -215, -65, null], "900 K": [-459, -264, -95, null]}, "seebeck_coefficient_by_axis_microvolt_per_K": {"best conducting": {"300 K": [-366, -180, -53, null], "600 K": [-457, -263, -100, null], "900 K": [-512, -316, -139, null]}, "second": {"300 K": [-366, -179, -52, null], "600 K": [-456, -262, -99, null], "900 K": [-510, -314, -137, null]}, "third": {"300 K": [-365, -179, -52, null], "600 K": [-455, -261, -98, null], "900 K": [-508, -312, -135, null]}}, "conductivity_over_relaxation_time_1e18_per_ohm_m_s": {"300 K": [0.075, 0.75, 7.0, null], "600 K": [0.073, 0.73, 6.9, null], "900 K": [0.071, 0.7, 6.7, null]}, "conductivity_over_relaxation_time_by_axis_1e18_per_ohm_m_s": {"best conducting": {"300 K": [0.088, 0.87, 8.2, null], "600 K": [0.085, 0.85, 8.1, null], "900 K": [0.083, 0.83, 8.0, null]}, "second": {"300 K": [0.076, 0.75, 7.0, null], "600 K": [0.073, 0.73, 6.9, null], "900 K": [0.071, 0.71, 6.8, null]}, "third": {"300 K": [0.063, 0.62, 5.7, null], "600 K": [0.06, 0.6, 5.6, null], "900 K": [0.058, 0.58, 5.5, null]}}, "fermi_level_above_the_conduction_band_bottom_eV": {"300 K": [-0.04, 0.03, 0.2, null], "600 K": [-0.14, -0.02, 0.19, null], "900 K": [-0.27, -0.08, 0.17, null]}, "conductivity_mass_in_electron_masses": {"300 K": [0.37, 0.38, 0.4, null], "600 K": [0.39, 0.39, 0.41, null], "900 K": [0.4, 0.4, 0.42, null]}, "seebeck_mass_in_electron_masses": {"300 K": [0.37, 0.37, 0.38, null], "600 K": [0.37, 0.38, 0.38, null], "900 K": [0.38, 0.38, 0.39, null]}, "highest_power_factor_over_relaxation_time_1e10_W_per_m_K2_s": {"300 K": 2.5, "600 K": 7.0, "900 K": 13}, "doping_at_that_power_factor_per_cm3": {"300 K": 2e+19, "600 K": 6e+19, "900 K": 1e+20}, "seebeck_coefficient_at_that_power_factor_microvolt_per_K": {"300 K": -129, "600 K": -131, "900 K": -135}, "gap_of_these_bands_eV": 3.07}, "structure": {"cell": {"a": 11.925, "b": 6.432, "c": 5.405, "beta": 110.43}, "sites": [["Sr", "4i", 0.2804, 0, 0.8384], ["Sn", "2a", 0, 0, 0], ["Sn", "4h", 0, 0.2609, 0.5], ["O", "4i", 0.0965, 0, 0.4083], ["O", "4i", 0.3932, 0, 0.5375], ["O", "8j", 0.1012, 0.2183, 0.8915]], "relaxed_in": "r²SCAN", "starting_structure": "a guess, made by putting other elements into a structure that a learned potential had relaxed, and scaling its cell"}, "ground_state": {"method": "r²SCAN", "program": "dft", "energy_above_hull_meV_per_atom": 20, "magnetic_order": "none"}, "notes_on_the_results": {"notes": ["The bands have a gap of 3.07 eV, against a gap of 3.07 eV without spin–orbit coupling.", "Within 0.3 eV of their bottom, the conduction bands have minima at Γ (one valley).", "A null Seebeck coefficient at one doping is where the Fermi level would lie over 0.5 eV beyond the gap, which wasn't calculated."]}, "run_times": {"this_property": ["r²SCAN+SOC single point with band energies, 3 runs (13 atoms, 48 k-points): from 15 s (bands at 67 k-points) to 34 s (bands at 166 k-points) on 16 vCPUs (AMD EPYC), summing to 65 s.", "BoltzTraP2, band interpolation and Boltzmann transport (13 atoms, 13 bands, 241 irreducible k-points): 9 s on 4 vCPUs (AMD EPYC).", "BoltzTraP2, band interpolation and search for valleys (13 atoms, 13 bands, 241 irreducible k-points): 4 s on 4 vCPUs (AMD EPYC).", "Together these used 18 vCPU-minutes."]}}